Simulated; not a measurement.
{"material": "TiN(001) on B-ended ReB₂(0001) (rhenium diboride structure)", "family": "metal films on borides", "design": {"metal": "TiN(001)", "substrate": "ReB2(0001):B"}, "interface": "TiN(001) on B-ended ReB₂(0001) (rhenium diboride structure)", "metal_structure": "rock salt", "model": "A clean film on a clean face, at 0 K. It is strained to a common cell with at least six of its atoms to a layer, and never to a smaller one or a multiple of that, even where the two lattices match, so it usually meets the face at many different sites. The work of adhesion is the work to part them, or twice the metal's surface energy if that is less. The contact angle follows from it by the Young–Dupré equation.", "method": "r²SCAN+rVV10 with PAW at 450 eV, in the DFT code. The learned potential PET-MAD searched for the face's reconstruction and the film's placing, and DFT relaxed the lowest that it found, with the ceramic's lower half held and the film's outer layers rigid. There is no dipole correction. Each material's crystal and surface energy, and an insulator's band edges, were calculated once beforehand, and aren't among this design's timed runs.", "check_against_measurements": {"summary": "The work of adhesion was compared with published wetting, mostly read at second hand (Samsonov 1973, Passerone 2006 and 2007, and others). Nearly all is of liquid drops, whose works were divided by 0.78, the median ratio of the liquids' measured tensions to the calculated surface energies. On 18 pairs, changes were 1.21 J/m² off, against 1.36 for predicting none. All 18 were calculated to wet fully, though 13 were measured at over 90°, perhaps on oxidised faces. Each value is then twice the metal's surface energy, whatever the substrate. With one disputed pair, Cu on TiB₂, the method is no better than predicting no change. The height is unchecked. Those pairs are all on TiB₂, ZrB₂ and HfB₂, so the other borides are unchecked, as are films of Sb, Bi and compounds.", "properties": {"work of adhesion": {"bar": "missed, with an error in a change of 1.21 J/m² where at most 0.45 was allowed, and 55% of signs right where 80% were needed", "least_change_taken_as_resolved": "1.3 J/m²"}}}, "warnings": ["This face's ending names its highest atoms, or an ionic crystal's highest cation, which needn't make up its whole outer plane.", "The film is perfectly ordered, and none of its elements is let gather at a face. Its contact angle is only formal."], "caution": "Some of these results are doubtful; see the notes after them.", "work_of_adhesion_J_per_m2": 1.78, "work_to_part_J_per_m2": 1.78, "work_to_part_before_sides_relax_J_per_m2": 3.71, "work_to_part_by_PET_MAD_J_per_m2": 1.08, "given_back_as_sides_relax_J_per_m2": {"film": 1.84, "ceramic": 0.1}, "contact_angle_degrees": 90, "metal_surface_energy_J_per_m2": 1.78, "ceramic_surface_energy_mean_of_both_faces_J_per_m2": 4.27, "first_layer_above_highest_ceramic_atom_angstrom": 2.28, "first_layer_to_nearest_ceramic_atom": {"N–Re": {"least_angstrom": 4.2, "mean_angstrom": 4.38, "film_atoms": 10, "film_atoms_near_the_least": 9, "near_means_within_angstrom": 0.35}, "N–B": {"least_angstrom": 2.67, "mean_angstrom": 2.76, "film_atoms": 10, "film_atoms_near_the_least": 10, "near_means_within_angstrom": 0.35}, "Ti–Re": {"least_angstrom": 3.58, "mean_angstrom": 4.04, "film_atoms": 10, "film_atoms_near_the_least": 2, "near_means_within_angstrom": 0.35}, "Ti–B": {"least_angstrom": 2.32, "mean_angstrom": 2.4, "film_atoms": 10, "film_atoms_near_the_least": 10, "near_means_within_angstrom": 0.35}}, "in_the_top_angstrom_of_a_cell_of_the_bare_face": "2 B", "area_angstrom2": 87.2, "film_principal_strains": [0.042, -0.0621], "angle_as_laid_between_film_shortest_in_plane_bond_and_face_shortest_repeat_degrees": 0.0, "k_mesh": [3, 3, 1], "crystals": ["ReB₂ is indexed in P63/mmc, with a = 2.897 Å, c = 7.457 Å, as DFT relaxed it. It started from the Crystallography Open Database's entry 2310090, which PET-MAD relaxed first."], "structure_relaxed_by_PET_MAD": {"cell_angstrom": [[-4.346, 7.527, 0.0], [-7.243, -7.527, 0.0], [0.0, 0.0, 32.731]], "elements": ["Re", "Re", "Re", "Re", "Re", "Re", "Re", "Re", "Re", "Re", "Re", "Re", "B", "B", "B", "B", "B", "B", "B", "B", "B", "B", "B", "B", "B", "B", "B", "B", "B", "B", "B", "B", "B", "B", "B", "B", "Re", "Re", "Re", "Re", "Re", "Re", "Re", "Re", "Re", "Re", "Re", "Re", "B", "B", "B", "B", "B", "B", "B", "B", "B", "B", "B", "B", "B", "B", "B", "B", "B", "B", "B", "B", "B", "B", "B", "B", "Re", "Re", "Re", "Re", "Re", "Re", "Re", "Re", "Re", "Re", "Re", "Re", "B", "B", "B", "B", "B", "B", "B", "B", "B", "B", "B", "B", "B", "B", "B", "B", "B", "B", "B", "B", "B", "B", "B", "B", "Re", "Re", "Re", "Re", "Re", "Re", "Re", "Re", "Re", "Re", "Re", "Re", "B", "B", "B", "B", "B", "B", "B", "B", "B", "B", "B", "B", "B", "B", "B", "B", "B", "B", "B", "B", "B", "B", "B", "B", "Ti", "Ti", "Ti", "Ti", "Ti", "Ti", "Ti", "Ti", "Ti", "Ti", "N", "N", "N", "N", "N", "N", "N", "N", "N", "N", "Ti", "Ti", "Ti", "Ti", "Ti", "Ti", "Ti", "Ti", "Ti", "Ti", "N", "N", "N", "N", "N", "N", "N", "N", "N", "N", "Ti", "Ti", "Ti", "Ti", "Ti", "Ti", "Ti", "Ti", "Ti", "Ti", "N", "N", "N", "N", "N", "N", "N", "N", "N", "N", "Ti", "Ti", "Ti", "Ti", "Ti", "Ti", "Ti", "Ti", "Ti", "Ti", "N", "N", "N", "N", "N", "N", "N", "N", "N", "N"], "positions_angstrom": [[-7.243, -4.182, 5.5], [-5.795, -1.673, 5.5], [-8.692, -1.673, 5.5], [-1.449, 0.836, 5.5], [-4.346, 0.836, 5.5], [-7.243, 0.836, 5.5], [-10.14, 0.836, 5.5], [-2.897, 3.346, 5.5], [-5.795, 3.346, 5.5], [-4.346, -4.182, 5.5], [-4.346, 5.855, 5.5], [-2.897, -1.673, 5.5], [-8.692, -3.345, 6.897], [-7.243, -0.836, 6.897], [-10.14, -0.836, 6.897], [-2.897, 1.673, 6.897], [-5.794, 1.673, 6.897], [-8.692, 1.673, 6.897], [-7.243, -5.854, 6.897], [-4.346, 4.182, 6.897], [-7.243, 4.182, 6.897], [-5.794, -3.345, 6.897], [-1.449, -0.836, 6.897], [-4.346, -0.836, 6.897], [-7.243, -4.182, 7.626], [-5.795, -1.673, 7.626], [-8.692, -1.673, 7.626], [-1.449, 0.836, 7.626], [-4.346, 0.836, 7.626], [-7.243, 0.836, 7.626], [-10.14, 0.836, 7.626], [-2.897, 3.346, 7.626], [-5.795, 3.346, 7.626], [-4.346, -4.182, 7.626], [-4.346, 5.855, 7.626], [-2.897, -1.673, 7.626], [-8.692, -3.345, 9.138], [-7.243, -0.836, 9.138], [-10.14, -0.836, 9.138], [-2.897, 1.673, 9.138], [-5.794, 1.673, 9.138], [-8.692, 1.673, 9.138], [-7.243, -5.854, 9.138], [-4.346, 4.182, 9.138], [-7.243, 4.182, 9.138], [-5.794, -3.345, 9.138], [-1.449, -0.836, 9.138], [-4.346, -0.836, 9.138], [-7.243, -4.182, 10.646], [-5.794, -1.673, 10.646], [-8.692, -1.673, 10.646], [-1.449, 0.836, 10.646], [-4.346, 0.836, 10.646], [-7.243, 0.836, 10.646], [-10.14, 0.836, 10.646], [-2.897, 3.346, 10.646], [-5.794, 3.346, 10.646], [-4.346, -4.182, 10.646], [-4.346, 5.855, 10.646], [-2.897, -1.673, 10.646], [-8.692, -3.345, 11.371], [-7.243, -0.836, 11.371], [-10.14, -0.836, 11.371], [-2.897, 1.673, 11.371], [-5.794, 1.673, 11.371], [-8.692, 1.673, 11.371], [-7.243, -5.854, 11.371], [-4.346, 4.182, 11.371], [-7.243, 4.182, 11.371], [-5.794, -3.345, 11.371], [-1.449, -0.836, 11.371], [-4.346, -0.836, 11.371], [-7.243, -4.182, 12.896], [-5.795, -1.675, 12.893], [-8.691, -1.675, 12.896], [-1.446, 0.837, 12.897], [-4.34, 0.834, 12.887], [-7.243, 0.831, 12.883], [-10.143, 0.834, 12.89], [-2.892, 3.344, 12.891], [-5.793, 3.345, 12.877], [-4.349, -4.182, 12.882], [-4.344, 5.857, 12.89], [-2.896, -1.669, 12.886], [-8.691, -3.349, 14.406], [-7.246, -0.844, 14.399], [-10.14, -0.839, 14.398], [-2.893, 1.67, 14.401], [-5.792, 1.667, 14.368], [-8.695, 1.668, 14.377], [-7.244, -5.854, 14.401], [-4.343, 4.183, 14.378], [-7.246, 4.185, 14.366], [-5.8, -3.348, 14.396], [-1.448, -0.832, 14.4], [-4.348, -0.84, 14.395], [-7.243, -4.184, 15.109], [-5.798, -1.682, 15.103], [-8.693, -1.68, 15.106], [-1.446, 0.839, 15.112], [-4.335, 0.829, 15.086], [-7.245, 0.829, 15.079], [-10.148, 0.833, 15.092], [-2.893, 3.342, 15.099], [-5.794, 3.346, 15.068], [-4.352, -4.184, 15.079], [-4.346, 5.858, 15.095], [-2.897, -1.666, 15.081], [-8.712, -3.365, 16.633], [-7.257, -0.838, 16.619], [-10.145, -0.836, 16.621], [-2.9, 1.679, 16.624], [-5.779, 1.666, 16.559], [-8.687, 1.674, 16.576], [-7.22, -5.848, 16.623], [-4.34, 4.183, 16.577], [-7.243, 4.19, 16.558], [-5.788, -3.367, 16.614], [-1.448, -0.839, 16.623], [-4.352, -0.842, 16.611], [-8.699, -5.007, 18.368], [-7.251, -2.5, 18.336], [-10.152, -2.512, 18.284], [-2.878, 0.004, 18.312], [-5.769, -0.021, 18.278], [-8.656, 0.008, 18.345], [-11.576, -0.016, 18.342], [-4.387, 2.486, 18.268], [-7.229, 2.506, 18.13], [-5.76, -5.026, 18.379], [-5.85, 4.996, 18.279], [-4.372, -2.498, 18.343], [-2.918, 3.334, 18.356], [-8.706, -1.66, 18.291], [-4.38, 5.841, 18.308], [-4.339, 0.817, 18.253], [-7.192, 0.85, 18.223], [-10.127, 0.826, 18.242], [-1.447, 0.827, 18.262], [-5.792, 3.346, 18.096], [-4.301, -4.175, 18.22], [-7.216, -4.197, 18.299], [-2.928, -1.674, 18.22], [-5.822, -1.693, 18.221], [-11.912, -3.472, 20.04], [-8.698, -1.212, 20.758], [-11.504, -0.484, 20.809], [-14.272, 0.281, 20.776], [-5.458, 1.082, 20.378], [-8.338, 1.784, 20.041], [-10.915, 2.58, 20.823], [-9.322, -4.261, 20.836], [-7.507, 4.778, 20.369], [-5.924, -1.966, 20.544], [-6.486, 2.92, 20.789], [-10.411, -2.359, 20.939], [-13.168, -1.579, 20.9], [-4.321, -0.847, 20.891], [-7.05, -0.108, 20.889], [-9.812, 0.667, 20.947], [-12.563, 1.403, 20.95], [-10.992, -5.405, 20.909], [-9.226, 3.714, 20.907], [-7.647, -3.09, 20.945], [-11.015, -5.361, 22.972], [-7.632, -3.079, 22.986], [-10.416, -2.379, 22.962], [-13.158, -1.658, 22.959], [-4.326, -0.857, 22.968], [-7.058, -0.045, 22.942], [-9.795, 0.692, 22.962], [-12.576, 1.405, 22.996], [-6.488, 2.916, 22.79], [-9.208, 3.681, 22.958], [-12.08, -3.5, 23.018], [-8.731, -1.212, 22.932], [-11.482, -0.48, 22.943], [-14.245, 0.271, 22.934], [-5.411, 1.048, 22.957], [-8.137, 1.807, 23.016], [-10.896, 2.553, 22.944], [-9.317, -4.238, 22.948], [-7.564, 4.785, 22.96], [-5.975, -1.965, 22.95], [-12.063, -3.481, 25.118], [-8.731, -1.223, 25.118], [-11.483, -0.47, 25.118], [-14.236, 0.283, 25.118], [-5.399, 1.035, 25.118], [-8.151, 1.788, 25.118], [-10.904, 2.541, 25.118], [-9.31, -4.234, 25.118], [-7.572, 4.799, 25.118], [-5.978, -1.976, 25.118], [-6.485, 2.917, 25.118], [-10.397, -2.352, 25.118], [-13.149, -1.599, 25.118], [-4.312, -0.846, 25.118], [-7.065, -0.094, 25.118], [-9.817, 0.659, 25.118], [-12.57, 1.412, 25.118], [-10.976, -5.363, 25.118], [-9.238, 3.67, 25.118], [-7.644, -3.105, 25.118], [-10.976, -5.363, 27.231], [-7.644, -3.105, 27.231], [-10.397, -2.352, 27.231], [-13.149, -1.599, 27.231], [-4.312, -0.846, 27.231], [-7.065, -0.094, 27.231], [-9.817, 0.659, 27.231], [-12.57, 1.412, 27.231], [-6.485, 2.917, 27.231], [-9.238, 3.67, 27.231], [-12.063, -3.481, 27.231], [-8.731, -1.223, 27.231], [-11.483, -0.47, 27.231], [-14.236, 0.283, 27.231], [-5.399, 1.035, 27.231], [-8.151, 1.788, 27.231], [-10.904, 2.541, 27.231], [-9.31, -4.234, 27.231], [-7.572, 4.799, 27.231], [-5.978, -1.976, 27.231]]}, "structure_relaxed_by_DFT": {"cell_angstrom": [[-4.346, 7.527, 0.0], [-7.243, -7.527, 0.0], [0.0, 0.0, 32.731]], "elements": ["Re", "Re", "Re", "Re", "Re", "Re", "Re", "Re", "Re", "Re", "Re", "Re", "B", "B", "B", "B", "B", "B", "B", "B", "B", "B", "B", "B", "B", "B", "B", "B", "B", "B", "B", "B", "B", "B", "B", "B", "Re", "Re", "Re", "Re", "Re", "Re", "Re", "Re", "Re", "Re", "Re", "Re", "B", "B", "B", "B", "B", "B", "B", "B", "B", "B", "B", "B", "B", "B", "B", "B", "B", "B", "B", "B", "B", "B", "B", "B", "Re", "Re", "Re", "Re", "Re", "Re", "Re", "Re", "Re", "Re", "Re", "Re", "B", "B", "B", "B", "B", "B", "B", "B", "B", "B", "B", "B", "B", "B", "B", "B", "B", "B", "B", "B", "B", "B", "B", "B", "Re", "Re", "Re", "Re", "Re", "Re", "Re", "Re", "Re", "Re", "Re", "Re", "B", "B", "B", "B", "B", "B", "B", "B", "B", "B", "B", "B", "B", "B", "B", "B", "B", "B", "B", "B", "B", "B", "B", "B", "Ti", "Ti", "Ti", "Ti", "Ti", "Ti", "Ti", "Ti", "Ti", "Ti", "N", "N", "N", "N", "N", "N", "N", "N", "N", "N", "Ti", "Ti", "Ti", "Ti", "Ti", "Ti", "Ti", "Ti", "Ti", "Ti", "N", "N", "N", "N", "N", "N", "N", "N", "N", "N", "Ti", "Ti", "Ti", "Ti", "Ti", "Ti", "Ti", "Ti", "Ti", "Ti", "N", "N", "N", "N", "N", "N", "N", "N", "N", "N", "Ti", "Ti", "Ti", "Ti", "Ti", "Ti", "Ti", "Ti", "Ti", "Ti", "N", "N", "N", "N", "N", "N", "N", "N", "N", "N"], "positions_angstrom": [[-7.243, -4.182, 5.5], [-5.795, -1.673, 5.5], [-8.692, -1.673, 5.5], [-1.449, 0.836, 5.5], [-4.346, 0.836, 5.5], [-7.243, 0.836, 5.5], [-10.14, 0.836, 5.5], [-2.897, 3.346, 5.5], [-5.795, 3.346, 5.5], [-4.346, -4.182, 5.5], [-4.346, 5.855, 5.5], [-2.897, -1.673, 5.5], [-8.692, -3.345, 6.897], [-7.243, -0.836, 6.897], [-10.14, -0.836, 6.897], [-2.897, 1.673, 6.897], [-5.794, 1.673, 6.897], [-8.692, 1.673, 6.897], [-7.243, -5.854, 6.897], [-4.346, 4.182, 6.897], [-7.243, 4.182, 6.897], [-5.794, -3.345, 6.897], [-1.449, -0.836, 6.897], [-4.346, -0.836, 6.897], [-7.243, -4.182, 7.626], [-5.795, -1.673, 7.626], [-8.692, -1.673, 7.626], [-1.449, 0.836, 7.626], [-4.346, 0.836, 7.626], [-7.243, 0.836, 7.626], [-10.14, 0.836, 7.626], [-2.897, 3.346, 7.626], [-5.795, 3.346, 7.626], [-4.346, -4.182, 7.626], [-4.346, 5.855, 7.626], [-2.897, -1.673, 7.626], [-8.692, -3.345, 9.138], [-7.243, -0.836, 9.138], [-10.14, -0.836, 9.138], [-2.897, 1.673, 9.138], [-5.794, 1.673, 9.138], [-8.692, 1.673, 9.138], [-7.243, -5.854, 9.138], [-4.346, 4.182, 9.138], [-7.243, 4.182, 9.138], [-5.794, -3.345, 9.138], [-1.449, -0.836, 9.138], [-4.346, -0.836, 9.138], [-7.243, -4.182, 10.646], [-5.794, -1.673, 10.646], [-8.692, -1.673, 10.646], [-1.449, 0.836, 10.646], [-4.346, 0.836, 10.646], [-7.243, 0.836, 10.646], [-10.14, 0.836, 10.646], [-2.897, 3.346, 10.646], [-5.794, 3.346, 10.646], [-4.346, -4.182, 10.646], [-4.346, 5.855, 10.646], [-2.897, -1.673, 10.646], [-8.692, -3.345, 11.371], [-7.243, -0.836, 11.371], [-10.14, -0.836, 11.371], [-2.897, 1.673, 11.371], [-5.794, 1.673, 11.371], [-8.692, 1.673, 11.371], [-7.243, -5.854, 11.371], [-4.346, 4.182, 11.371], [-7.243, 4.182, 11.371], [-5.794, -3.345, 11.371], [-1.449, -0.836, 11.371], [-4.346, -0.836, 11.371], [-7.244, -4.18, 12.871], [-5.797, -1.675, 12.87], [-8.69, -1.676, 12.869], [-1.446, 0.837, 12.872], [-4.341, 0.831, 12.864], [-7.242, 0.83, 12.859], [-10.145, 0.835, 12.865], [-2.891, 3.342, 12.868], [-5.794, 3.347, 12.858], [-4.35, -4.178, 12.859], [-4.348, 5.861, 12.863], [-2.899, -1.667, 12.864], [-8.688, -3.348, 14.393], [-7.244, -0.842, 14.391], [-10.139, -0.84, 14.377], [-2.89, 1.668, 14.386], [-5.79, 1.666, 14.356], [-8.694, 1.669, 14.358], [-7.247, -5.851, 14.387], [-4.342, 4.185, 14.356], [-7.248, 4.187, 14.353], [-5.8, -3.346, 14.384], [-1.449, -0.829, 14.391], [-4.35, -0.841, 14.393], [-7.242, -4.18, 15.083], [-5.8, -1.682, 15.082], [-8.691, -1.677, 15.073], [-1.444, 0.841, 15.092], [-4.337, 0.829, 15.067], [-7.247, 0.835, 15.057], [-10.15, 0.833, 15.054], [-2.894, 3.345, 15.067], [-5.796, 3.349, 15.039], [-4.35, -4.185, 15.055], [-4.344, 5.856, 15.066], [-2.898, -1.668, 15.061], [-8.712, -3.367, 16.61], [-7.25, -0.833, 16.606], [-10.144, -0.824, 16.583], [-2.903, 1.687, 16.605], [-5.773, 1.676, 16.54], [-8.7, 1.672, 16.543], [-7.222, -5.854, 16.601], [-4.346, 4.172, 16.535], [-7.238, 4.191, 16.539], [-5.785, -3.362, 16.6], [-1.453, -0.844, 16.609], [-4.357, -0.849, 16.615], [-8.705, -5.008, 18.319], [-7.255, -2.5, 18.293], [-10.155, -2.513, 18.198], [-2.885, 0.005, 18.237], [-5.778, -0.008, 18.261], [-8.672, 0.017, 18.321], [-11.576, -0.012, 18.293], [-4.388, 2.495, 18.257], [-7.235, 2.505, 18.094], [-5.759, -5.024, 18.378], [-5.846, 4.997, 18.276], [-4.374, -2.501, 18.363], [-2.914, 3.343, 18.318], [-8.707, -1.657, 18.238], [-4.37, 5.84, 18.255], [-4.339, 0.826, 18.27], [-7.206, 0.857, 18.214], [-10.132, 0.835, 18.143], [-1.45, 0.822, 18.224], [-5.787, 3.353, 18.058], [-4.303, -4.179, 18.193], [-7.214, -4.2, 18.269], [-2.926, -1.686, 18.2], [-5.817, -1.692, 18.176], [-11.972, -3.472, 20.09], [-8.694, -1.224, 20.63], [-11.494, -0.452, 20.69], [-14.239, 0.307, 20.552], [-5.41, 1.037, 20.402], [-8.247, 1.812, 20.119], [-10.903, 2.578, 20.684], [-9.312, -4.242, 20.698], [-7.544, 4.843, 20.403], [-5.938, -1.968, 20.475], [-6.478, 2.932, 20.746], [-10.408, -2.344, 20.861], [-13.145, -1.554, 20.82], [-4.305, -0.829, 20.818], [-7.053, -0.107, 20.819], [-9.799, 0.684, 20.872], [-12.554, 1.425, 20.876], [-10.971, -5.38, 20.835], [-9.227, 3.713, 20.845], [-7.641, -3.094, 20.871], [-10.995, -5.343, 22.848], [-7.636, -3.06, 22.87], [-10.41, -2.345, 22.843], [-13.142, -1.62, 22.845], [-4.306, -0.834, 22.837], [-7.054, -0.055, 22.828], [-9.781, 0.674, 22.847], [-12.565, 1.407, 22.876], [-6.478, 2.93, 22.714], [-9.209, 3.68, 22.841], [-12.068, -3.478, 22.894], [-8.724, -1.215, 22.847], [-11.474, -0.45, 22.853], [-14.233, 0.293, 22.85], [-5.397, 1.05, 22.837], [-8.13, 1.812, 22.887], [-10.891, 2.559, 22.852], [-9.306, -4.225, 22.85], [-7.559, 4.811, 22.834], [-5.966, -1.961, 22.858], [-12.055, -3.469, 25.006], [-8.723, -1.21, 25.006], [-11.475, -0.458, 25.006], [-14.228, 0.295, 25.006], [-5.391, 1.048, 25.006], [-8.144, 1.8, 25.006], [-10.896, 2.553, 25.006], [-9.302, -4.221, 25.006], [-7.564, 4.811, 25.006], [-5.971, -1.963, 25.006], [-6.478, 2.93, 25.007], [-10.389, -2.34, 25.007], [-13.141, -1.587, 25.007], [-4.305, -0.834, 25.007], [-7.057, -0.081, 25.007], [-9.81, 0.671, 25.007], [-12.562, 1.424, 25.007], [-10.968, -5.35, 25.007], [-9.23, 3.682, 25.007], [-7.637, -3.092, 25.007], [-10.968, -5.35, 27.119], [-7.637, -3.092, 27.119], [-10.389, -2.34, 27.119], [-13.141, -1.587, 27.119], [-4.305, -0.834, 27.119], [-7.057, -0.081, 27.119], [-9.81, 0.671, 27.119], [-12.562, 1.424, 27.119], [-6.478, 2.93, 27.119], [-9.23, 3.682, 27.119], [-12.055, -3.469, 27.119], [-8.723, -1.21, 27.119], [-11.475, -0.458, 27.119], [-14.228, 0.295, 27.119], [-5.391, 1.048, 27.119], [-8.144, 1.8, 27.119], [-10.896, 2.553, 27.119], [-9.302, -4.221, 27.119], [-7.564, 4.811, 27.119], [-5.971, -1.963, 27.119]]}, "notes_on_the_results": {"warnings": ["The first layer has been pulled out of shape. For 2 of its 10 Ti, the nearest atom of the film's other layers is 2.77 to 2.81 Å away, against 2.11 Å as it was laid. Parting the film just behind that layer wasn't calculated."]}, "run_times": ["search of a film's placings with PET-MAD (224 atoms): 193 s on 16 vCPUs (AMD EPYC).", "r²SCAN+rVV10 relaxation of a slab, 5 runs (80 to 224 atoms): 88 to 1,155 s each on 16 vCPUs (AMD EPYC)."]}